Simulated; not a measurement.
{"material": "amorphous Lu₂O₃ on Ge", "family": "amorphous insulators on silicon, germanium and other cubic channels", "design": {"channel": "Ge", "host": "Lu", "guest": null, "share": 0.3, "nitrogen": 0}, "what": "one periodic stack of amorphous Lu₂O₃ and Ge(001), with two interfaces", "formula": "Lu48Ge88O88", "method": "A stack is periodic, with two abrupt interfaces on Ge(001), and has no native oxide, interlayer, hydrogen or fixed charge. The insulator has just enough extra anions to take the electrons of the faces' cut bonds. The insulator was melted and quenched between the faces by the learned potential PET-MAD, with every mass set to 25 u, under restraints that keep the channel whole, its back bonds free of anions, the anions apart and the film unpolarised. Then r²SCAN relaxed it for up to about eight steps at one k-point, with the channel's inner planes held, and lined up the two sides by the potentials at their atoms. The insulator's edges are medians over 6 cells of the glass alone, which PET-MAD quenched and r²SCAN relaxed. They are from PBE0 with 1/ε∞ of exact exchange, in one snapshot of PET-MAD's zero-point and 300 K vibrations. The channel's edges are HSE06's at r²SCAN's lattice, with the valence edge raised as spin–orbit coupling raises r²SCAN's. The code is our DFT code, but for the channel's lattice and spin–orbit shift and the glass's ε∞, which are VASP's.", "check_against_measurements": {"summary": "This method failed its check, against internal photoemission from one group on 12 channels and photoemission from seven groups on silicon. Between channels, a change in the insulator's conduction edge over the channel's valence edge was 0.68 eV off (root mean square), where 0.5 was allowed and predicting no change gives 0.70. A change of insulator was 0.69 eV off for electrons, against 0.64, and 0.87 for holes, against 0.92. Without silica, both were about twice as far off as predicting no change. Against internal photoemission, the conduction edges of insulators other than silica lay 0.5 eV too low on silicon, on average, and 0.5 eV too high on germanium. Barriers for holes were 0.7 eV too high on average, and Al₂O₃'s and HfO₂'s on silicon 0.9 to 2.3 eV too high. Nine of the alloy channels weren't compared, SiGe among them. The channel's gap, which the barrier for electrons subtracts, is unchecked, as are the density, the permittivity and the bonds.", "properties": {}}, "caveats": ["The potential feels no long-range field, and it sets where the ions near the interface end up, and so the interface's dipole. Melting eight pairs again in r²SCAN moved their mean barriers by up to 0.7 eV, and the standard errors leave that out.", "A stack has a gap if r²SCAN gives it over 0.3 eV at its one k-point. The others are averaged in, and the mean is unsound if they are the majority.", "By our own rule, a cell is partly crystallised if its cations' strongest Bragg peak is over half a perfect crystal's. Glassy ones have 0.15 to 0.4 of it, and some lie between.", "The hybrid's gaps of these glasses can miss those of real films by about 2 eV either way. Silica's is 9.9 eV against a measured 8.9 (Afanas'ev and Stesmans, 2000)."], "this_stack": {"electron_barrier_ev": 2.7, "hole_barrier_ev": 2.177, "r2scan_gap_at_one_k_point_ev": 0.943}, "mean_of_all_stacks": {"electron_barrier_ev": 2.589, "hole_barrier_ev": 2.287, "percent_with_a_gap": 80.0}, "partly_crystallised": false, "strongest_bragg_peak_of_the_cations": 0.492, "mean_atom_of_the_channel_faces": {"bonds_to_insulator_anions": 2.0, "bonds_to_insulator_cations": 0.0, "bonds_along_the_face": 0.0, "share_with_under_four_bonds": 0.0}, "largest_force_left_ev_angstrom": 0.669, "quench_ps": 13.8, "structure_from_learned_potential": {"lattice_angstrom": [[11.361, 0.0, 0.0], [0.0, 11.361, 0.0], [0.0, 0.0, 30.974]], "sites_fractional": [["Ge", 0.9865, 0.9675, 0.4584], ["Ge", 0.27, 0.2591, 0.4608], ["Ge", 0.0184, 0.5069, 0.4589], ["Ge", 0.2389, 0.7201, 0.4564], ["Ge", 0.5193, 0.0055, 0.4558], ["Ge", 0.7306, 0.2221, 0.4612], ["Ge", 0.4936, 0.4683, 0.4666], ["Ge", 0.7724, 0.7651, 0.4476], ["Ge", 0.1303, 0.3688, 0.4143], ["Ge", 0.38, 0.1237, 0.4136], ["Ge", 0.1294, 0.8656, 0.4123], ["Ge", 0.3884, 0.6123, 0.4159], ["Ge", 0.6242, 0.3654, 0.4152], ["Ge", 0.879, 0.1198, 0.4158], ["Ge", 0.6305, 0.8787, 0.4074], ["Ge", 0.8852, 0.6176, 0.4103], ["Ge", 0.0006, 0.2483, 0.369], ["Ge", 0.251, 0.0001, 0.3685], ["Ge", 0.0021, 0.7481, 0.3653], ["Ge", 0.253, 0.4983, 0.3683], ["Ge", 0.4992, 0.2489, 0.3667], ["Ge", 0.7547, 0.0058, 0.3655], ["Ge", 0.4999, 0.7473, 0.3678], ["Ge", 0.7481, 0.4958, 0.3688], ["Ge", 0.125, 0.125, 0.3209], ["Ge", 0.375, 0.375, 0.3209], ["Ge", 0.125, 0.625, 0.3209], ["Ge", 0.375, 0.875, 0.3209], ["Ge", 0.625, 0.125, 0.3209], ["Ge", 0.875, 0.375, 0.3209], ["Ge", 0.625, 0.625, 0.3209], ["Ge", 0.875, 0.875, 0.3209], ["Ge", 0.0, 0.0, 0.2751], ["Ge", 0.25, 0.25, 0.2751], ["Ge", 0.0, 0.5, 0.2751], ["Ge", 0.25, 0.75, 0.2751], ["Ge", 0.5, 0.0, 0.2751], ["Ge", 0.75, 0.25, 0.2751], ["Ge", 0.5, 0.5, 0.2751], ["Ge", 0.75, 0.75, 0.2751], ["Ge", 0.125, 0.375, 0.2292], ["Ge", 0.375, 0.125, 0.2292], ["Ge", 0.125, 0.875, 0.2292], ["Ge", 0.375, 0.625, 0.2292], ["Ge", 0.625, 0.375, 0.2292], ["Ge", 0.875, 0.125, 0.2292], ["Ge", 0.625, 0.875, 0.2292], ["Ge", 0.875, 0.625, 0.2292], ["Ge", 0.0, 0.25, 0.1834], ["Ge", 0.25, 0.0, 0.1834], ["Ge", 0.0, 0.75, 0.1834], ["Ge", 0.25, 0.5, 0.1834], ["Ge", 0.5, 0.25, 0.1834], ["Ge", 0.75, 0.0, 0.1834], ["Ge", 0.5, 0.75, 0.1834], ["Ge", 0.75, 0.5, 0.1834], ["Ge", 0.125, 0.125, 0.1375], ["Ge", 0.375, 0.375, 0.1375], ["Ge", 0.125, 0.625, 0.1375], ["Ge", 0.375, 0.875, 0.1375], ["Ge", 0.625, 0.125, 0.1375], ["Ge", 0.875, 0.375, 0.1375], ["Ge", 0.625, 0.625, 0.1375], ["Ge", 0.875, 0.875, 0.1375], ["Ge", 0.0024, 0.0024, 0.0902], ["Ge", 0.2451, 0.2537, 0.0914], ["Ge", 0.0073, 0.4993, 0.0924], ["Ge", 0.2528, 0.749, 0.0889], ["Ge", 0.5006, 0.0026, 0.0915], ["Ge", 0.7445, 0.2523, 0.0918], ["Ge", 0.4997, 0.5036, 0.0899], ["Ge", 0.7467, 0.7535, 0.0916], ["Ge", 0.1344, 0.386, 0.0425], ["Ge", 0.3753, 0.1322, 0.0486], ["Ge", 0.1363, 0.8849, 0.0435], ["Ge", 0.3851, 0.6317, 0.0402], ["Ge", 0.6234, 0.3766, 0.0447], ["Ge", 0.8723, 0.1328, 0.0467], ["Ge", 0.6224, 0.8787, 0.044], ["Ge", 0.8835, 0.6301, 0.0514], ["Ge", 0.9701, 0.289, 0.0052], ["Ge", 0.2748, 0.0028, 0.9981], ["Ge", 0.9923, 0.7667, 0.0046], ["Ge", 0.2904, 0.4799, 0.9943], ["Ge", 0.4848, 0.2599, 0.9997], ["Ge", 0.7694, 0.9863, 0.0012], ["Ge", 0.4827, 0.787, 0.9926], ["Ge", 0.7608, 0.5072, 0.0076], ["O", 0.0491, 0.6889, 0.6577], ["Lu", 0.6188, 0.3719, 0.5838], ["O", 0.0064, 0.2107, 0.5801], ["Lu", 0.3904, 0.1284, 0.7264], ["O", 0.3903, 0.3668, 0.972], ["O", 0.3519, 0.5244, 0.6722], ["O", 0.2308, 0.2083, 0.5121], ["Lu", 0.8896, 0.0774, 0.6232], ["Lu", 0.6631, 0.6301, 0.5449], ["Lu", 0.142, 0.6532, 0.9062], ["O", 0.429, 0.1847, 0.6637], ["Lu", 0.8925, 0.3724, 0.9119], ["O", 0.9451, 0.427, 0.6198], ["Lu", 0.8934, 0.3488, 0.5562], ["O", 0.386, 0.9482, 0.7285], ["Lu", 0.3638, 0.1541, 0.9019], ["Lu", 0.704, 0.006, 0.7192], ["Lu", 0.179, 0.1552, 0.7979], ["Lu", 0.1964, 0.6006, 0.698], ["O", 0.5456, 0.9831, 0.5907], ["O", 0.6931, 0.2601, 0.8036], ["Lu", 0.6453, 0.392, 0.8538], ["O", 0.7788, 0.5039, 0.8856], ["O", 0.6357, 0.3809, 0.6556], ["Lu", 0.8873, 0.6131, 0.8379], ["Lu", 0.5388, 0.1309, 0.8168], ["Lu", 0.8916, 0.8691, 0.9168], ["O", 0.5011, 0.2247, 0.5669], ["O", 0.9822, 0.2031, 0.6692], ["O", 0.2618, 0.5402, 0.9435], ["Lu", 0.1046, 0.3278, 0.6318], ["O", 0.281, 0.7501, 0.5095], ["O", 0.4803, 0.0214, 0.8767], ["O", 0.0585, 0.922, 0.6914], ["Lu", 0.8479, 0.1581, 0.8239], ["O", 0.8389, 0.7194, 0.7748], ["O", 0.5308, 0.7676, 0.939], ["O", 0.2782, 0.7185, 0.5937], ["O", 0.3777, 0.8988, 0.9761], ["O", 0.0119, 0.5121, 0.7995], ["O", 0.6307, 0.1034, 0.4797], ["Lu", 0.394, 0.8474, 0.5531], ["Lu", 0.7358, 0.5913, 0.7383], ["Lu", 0.1414, 0.9008, 0.8465], ["O", 0.3673, 0.1867, 0.7939], ["O", 0.702, 0.6026, 0.9705], ["Lu", 0.8196, 0.3278, 0.661], ["Lu", 0.6561, 0.1065, 0.5534], ["O", 0.9722, 0.4569, 0.5086], ["Lu", 0.657, 0.2882, 0.7368], ["O", 0.2427, 0.5456, 0.8553], ["O", 0.761, 0.4908, 0.5749], ["O", 0.9998, 0.2422, 0.953], ["O", 0.9965, 0.9917, 0.8875], ["O", 0.9746, 0.2146, 0.7743], ["Lu", 0.4036, 0.1008, 0.6069], ["O", 0.0881, 0.9866, 0.7868], ["O", 0.026, 0.9615, 0.5984], ["O", 0.5352, 0.5345, 0.8867], ["O", 0.0381, 0.9934, 0.5106], ["O", 0.4565, 0.4334, 0.8222], ["Lu", 0.7301, 0.8594, 0.809], ["Lu", 0.452, 0.3726, 0.6641], ["Lu", 0.1708, 0.6543, 0.8005], ["O", 0.2364, 0.0875, 0.9525], ["Lu", 0.9214, 0.8627, 0.5518], ["O", 0.5438, 0.7705, 0.6599], ["O", 0.4743, 0.3334, 0.7299], ["O", 0.5297, 0.7282, 0.5747], ["O", 0.7966, 0.7645, 0.873], ["O", 0.7521, 0.9977, 0.9442], ["O", 0.1299, 0.6124, 0.4768], ["O", 0.5176, 0.1645, 0.9567], ["O", 0.7584, 0.2612, 0.5152], ["O", 0.8633, 0.3997, 0.9833], ["Lu", 0.1131, 0.4029, 0.8489], ["O", 0.5527, 0.623, 0.7437], ["O", 0.2757, 0.9688, 0.5873], ["Lu", 0.3322, 0.3469, 0.5574], ["O", 0.0969, 0.7208, 0.743], ["O", 0.2942, 0.5714, 0.7597], ["O", 0.8158, 0.4139, 0.7259], ["O", 0.7612, 0.2295, 0.5994], ["O", 0.6876, 0.6938, 0.4849], ["Lu", 0.4313, 0.8438, 0.8859], ["O", 0.0127, 0.5082, 0.892], ["Lu", 0.4733, 0.7853, 0.7207], ["O", 0.7061, 0.034, 0.844], ["Lu", 0.5223, 0.6068, 0.8098], ["O", 0.2433, 0.2997, 0.8875], ["O", 0.6233, 0.8632, 0.7539], ["O", 0.6961, 0.5371, 0.8075], ["Lu", 0.3725, 0.4451, 0.8897], ["O", 0.8381, 0.9993, 0.7661], ["O", 0.1966, 0.112, 0.7303], ["Lu", 0.9026, 0.6166, 0.6192], ["O", 0.0143, 0.7394, 0.9489], ["O", 0.7885, 0.9863, 0.5716], ["O", 0.8773, 0.8577, 0.478], ["O", 0.8834, 0.8778, 0.9909], ["O", 0.9939, 0.2557, 0.8628], ["O", 0.2523, 0.2219, 0.6005], ["Lu", 0.1503, 0.8335, 0.6312], ["O", 0.1124, 0.4253, 0.6934], ["Lu", 0.9984, 0.0802, 0.7267], ["Lu", 0.1387, 0.0917, 0.5597], ["Lu", 0.2072, 0.895, 0.7391], ["O", 0.286, 0.7692, 0.6821], ["O", 0.7918, 0.9384, 0.6624], ["O", 0.1723, 0.342, 0.7871], ["Lu", 0.3458, 0.3962, 0.7721], ["O", 0.8199, 0.6556, 0.68], ["O", 0.5607, 0.764, 0.8453], ["O", 0.0438, 0.7314, 0.851], ["O", 0.2537, 0.8019, 0.8932], ["O", 0.3681, 0.3747, 0.4832], ["Lu", 0.0071, 0.3857, 0.7482], ["O", 0.5565, 0.4823, 0.5178], ["O", 0.7603, 0.1775, 0.6971], ["Lu", 0.6456, 0.1155, 0.9064], ["O", 0.4546, 0.4568, 0.5983], ["O", 0.4594, 0.948, 0.5018], ["O", 0.7613, 0.2528, 0.8879], ["Lu", 0.1687, 0.6208, 0.5502], ["O", 0.5144, 0.2523, 0.8743], ["O", 0.7877, 0.7409, 0.5821], ["O", 0.2645, 0.8167, 0.8013], ["O", 0.1894, 0.452, 0.5777], ["O", 0.5735, 0.117, 0.7493], ["Lu", 0.0933, 0.1428, 0.9064], ["Lu", 0.6621, 0.6524, 0.9066], ["Lu", 0.6667, 0.8534, 0.6172], ["O", 0.2225, 0.0718, 0.8611], ["Lu", 0.9434, 0.7756, 0.7108], ["Lu", 0.4215, 0.6482, 0.6285], ["O", 0.0261, 0.7145, 0.5719]]}, "structure_after_r2scan": {"lattice_angstrom": [[11.361, 0.0, 0.0], [0.0, 11.361, 0.0], [0.0, 0.0, 30.974]], "sites_fractional": [["Ge", 0.9814, 0.9703, 0.4578], ["Ge", 0.2627, 0.26, 0.4573], ["Ge", 0.0169, 0.5137, 0.4585], ["Ge", 0.2335, 0.7286, 0.4566], ["Ge", 0.5136, 0.0116, 0.4529], ["Ge", 0.7274, 0.2252, 0.4587], ["Ge", 0.4751, 0.475, 0.4641], ["Ge", 0.7671, 0.7638, 0.449], ["Ge", 0.1254, 0.3738, 0.4133], ["Ge", 0.3776, 0.1293, 0.4111], ["Ge", 0.1255, 0.871, 0.4121], ["Ge", 0.3782, 0.619, 0.4148], ["Ge", 0.6196, 0.3727, 0.4161], ["Ge", 0.875, 0.1209, 0.4149], ["Ge", 0.6279, 0.8788, 0.4084], ["Ge", 0.882, 0.6215, 0.4105], ["Ge", 0.9993, 0.2489, 0.368], ["Ge", 0.2505, 0.0009, 0.3672], ["Ge", 0.0018, 0.749, 0.3651], ["Ge", 0.2504, 0.4992, 0.3671], ["Ge", 0.5012, 0.252, 0.3658], ["Ge", 0.7528, 0.0035, 0.365], ["Ge", 0.499, 0.7477, 0.3672], ["Ge", 0.7481, 0.4974, 0.3682], ["Ge", 0.125, 0.125, 0.3209], ["Ge", 0.375, 0.375, 0.3209], ["Ge", 0.125, 0.625, 0.3209], ["Ge", 0.375, 0.875, 0.3209], ["Ge", 0.625, 0.125, 0.3209], ["Ge", 0.875, 0.375, 0.3209], ["Ge", 0.625, 0.625, 0.3209], ["Ge", 0.875, 0.875, 0.3209], ["Ge", 0.0, 0.0, 0.2751], ["Ge", 0.25, 0.25, 0.2751], ["Ge", 0.0, 0.5, 0.2751], ["Ge", 0.25, 0.75, 0.2751], ["Ge", 0.5, 0.0, 0.2751], ["Ge", 0.75, 0.25, 0.2751], ["Ge", 0.5, 0.5, 0.2751], ["Ge", 0.75, 0.75, 0.2751], ["Ge", 0.125, 0.375, 0.2292], ["Ge", 0.375, 0.125, 0.2292], ["Ge", 0.125, 0.875, 0.2292], ["Ge", 0.375, 0.625, 0.2292], ["Ge", 0.625, 0.375, 0.2292], ["Ge", 0.875, 0.125, 0.2292], ["Ge", 0.625, 0.875, 0.2292], ["Ge", 0.875, 0.625, 0.2292], ["Ge", 0.0, 0.25, 0.1834], ["Ge", 0.25, 0.0, 0.1834], ["Ge", 0.0, 0.75, 0.1834], ["Ge", 0.25, 0.5, 0.1834], ["Ge", 0.5, 0.25, 0.1834], ["Ge", 0.75, 0.0, 0.1834], ["Ge", 0.5, 0.75, 0.1834], ["Ge", 0.75, 0.5, 0.1834], ["Ge", 0.125, 0.125, 0.1375], ["Ge", 0.375, 0.375, 0.1375], ["Ge", 0.125, 0.625, 0.1375], ["Ge", 0.375, 0.875, 0.1375], ["Ge", 0.625, 0.125, 0.1375], ["Ge", 0.875, 0.375, 0.1375], ["Ge", 0.625, 0.625, 0.1375], ["Ge", 0.875, 0.875, 0.1375], ["Ge", 0.9992, 0.0042, 0.0906], ["Ge", 0.2446, 0.2531, 0.0924], ["Ge", 0.0032, 0.5019, 0.0937], ["Ge", 0.2499, 0.7523, 0.09], ["Ge", 0.4989, 0.0014, 0.0914], ["Ge", 0.7401, 0.2568, 0.0919], ["Ge", 0.4989, 0.504, 0.0904], ["Ge", 0.7436, 0.7555, 0.0925], ["Ge", 0.1253, 0.3824, 0.0455], ["Ge", 0.3723, 0.1309, 0.0487], ["Ge", 0.1312, 0.8848, 0.0436], ["Ge", 0.3816, 0.634, 0.0427], ["Ge", 0.6182, 0.3792, 0.0423], ["Ge", 0.8654, 0.1337, 0.0476], ["Ge", 0.6147, 0.8721, 0.0432], ["Ge", 0.8777, 0.6307, 0.0526], ["Ge", 0.962, 0.2899, 0.0071], ["Ge", 0.2706, 0.0026, 0.9987], ["Ge", 0.9811, 0.77, 0.0067], ["Ge", 0.2784, 0.4823, 0.0018], ["Ge", 0.4756, 0.2593, 0.9983], ["Ge", 0.7599, 0.9865, 0.0038], ["Ge", 0.4743, 0.7804, 0.9899], ["Ge", 0.7564, 0.5147, 0.0067], ["O", 0.0469, 0.6934, 0.6621], ["Lu", 0.6211, 0.3774, 0.5998], ["O", 0.0023, 0.2277, 0.5779], ["Lu", 0.3733, 0.1423, 0.7251], ["O", 0.3751, 0.3711, 0.9782], ["O", 0.336, 0.5437, 0.6711], ["O", 0.2123, 0.1943, 0.5034], ["Lu", 0.8837, 0.0902, 0.6177], ["Lu", 0.6408, 0.6342, 0.548], ["Lu", 0.1308, 0.6557, 0.9122], ["O", 0.4017, 0.2238, 0.6637], ["Lu", 0.8756, 0.3757, 0.9135], ["O", 0.9384, 0.44, 0.6206], ["Lu", 0.8823, 0.3619, 0.5557], ["O", 0.3735, 0.9646, 0.7352], ["Lu", 0.3597, 0.1425, 0.8958], ["Lu", 0.6988, 0.0166, 0.7163], ["Lu", 0.163, 0.1449, 0.7985], ["Lu", 0.1868, 0.6059, 0.7017], ["O", 0.529, 0.0055, 0.5845], ["O", 0.6896, 0.2382, 0.8052], ["Lu", 0.6238, 0.3783, 0.8533], ["O", 0.768, 0.4979, 0.8761], ["O", 0.6417, 0.3865, 0.669], ["Lu", 0.892, 0.613, 0.8417], ["Lu", 0.5373, 0.0959, 0.8092], ["Lu", 0.8717, 0.8678, 0.9185], ["O", 0.5025, 0.2511, 0.5685], ["O", 0.9838, 0.2066, 0.6653], ["O", 0.2441, 0.5455, 0.9522], ["Lu", 0.1052, 0.3441, 0.6283], ["O", 0.2744, 0.7629, 0.5094], ["O", 0.4724, 0.9956, 0.8716], ["O", 0.0531, 0.9241, 0.693], ["Lu", 0.8447, 0.1649, 0.8318], ["O", 0.8294, 0.7022, 0.7788], ["O", 0.5062, 0.7502, 0.9359], ["O", 0.2693, 0.7438, 0.5947], ["O", 0.3794, 0.9023, 0.9811], ["O", 0.0193, 0.5137, 0.8036], ["O", 0.622, 0.1124, 0.4776], ["Lu", 0.385, 0.8713, 0.5535], ["Lu", 0.7319, 0.5862, 0.7372], ["Lu", 0.1291, 0.8987, 0.852], ["O", 0.359, 0.1771, 0.7943], ["O", 0.7204, 0.6107, 0.966], ["Lu", 0.8331, 0.3292, 0.6678], ["Lu", 0.6483, 0.1257, 0.5506], ["O", 0.9653, 0.4652, 0.5076], ["Lu", 0.657, 0.3043, 0.7433], ["O", 0.2341, 0.551, 0.864], ["O", 0.7435, 0.4932, 0.5738], ["O", 0.9918, 0.2446, 0.9551], ["O", 0.9843, 0.9903, 0.8912], ["O", 0.9698, 0.2034, 0.7782], ["Lu", 0.3926, 0.1299, 0.6064], ["O", 0.0838, 0.972, 0.7903], ["O", 0.0161, 0.9692, 0.5966], ["O", 0.5419, 0.4846, 0.9065], ["O", 0.029, 0.9951, 0.5103], ["O", 0.4401, 0.4374, 0.8349], ["Lu", 0.741, 0.8581, 0.8066], ["Lu", 0.4483, 0.403, 0.6746], ["Lu", 0.1775, 0.6515, 0.806], ["O", 0.2328, 0.0838, 0.9527], ["Lu", 0.9089, 0.868, 0.5509], ["O", 0.5345, 0.8165, 0.6609], ["O", 0.4684, 0.3538, 0.7389], ["O", 0.5175, 0.7496, 0.5769], ["O", 0.7847, 0.7615, 0.8724], ["O", 0.7359, 0.9941, 0.9472], ["O", 0.1255, 0.6209, 0.4773], ["O", 0.5035, 0.174, 0.9523], ["O", 0.7635, 0.2622, 0.512], ["O", 0.8577, 0.4012, 0.9855], ["Lu", 0.11, 0.4031, 0.8559], ["O", 0.5537, 0.6464, 0.7356], ["O", 0.2685, 0.9933, 0.5874], ["Lu", 0.3505, 0.3848, 0.5582], ["O", 0.0999, 0.7254, 0.7494], ["O", 0.3037, 0.5596, 0.7675], ["O", 0.8308, 0.4192, 0.7288], ["O", 0.757, 0.2387, 0.6013], ["O", 0.69, 0.6942, 0.489], ["Lu", 0.4038, 0.8224, 0.8727], ["O", 0.0001, 0.5101, 0.8961], ["Lu", 0.4714, 0.812, 0.7225], ["O", 0.7194, 0.0217, 0.8449], ["Lu", 0.4938, 0.5904, 0.7965], ["O", 0.2467, 0.2996, 0.8916], ["O", 0.6034, 0.8995, 0.7645], ["O", 0.6544, 0.4907, 0.7939], ["Lu", 0.3624, 0.4515, 0.9015], ["O", 0.8451, 0.9519, 0.7533], ["O", 0.1805, 0.1132, 0.7306], ["Lu", 0.8974, 0.6314, 0.6234], ["O", 0.9954, 0.7404, 0.9512], ["O", 0.7776, 0.9987, 0.5662], ["O", 0.8738, 0.8588, 0.4768], ["O", 0.878, 0.885, 0.9935], ["O", 0.9865, 0.2608, 0.8683], ["O", 0.2495, 0.2459, 0.5915], ["Lu", 0.133, 0.8438, 0.6323], ["O", 0.1056, 0.4281, 0.6958], ["Lu", 0.9816, 0.0874, 0.7229], ["Lu", 0.1325, 0.1052, 0.5565], ["Lu", 0.1988, 0.9, 0.7407], ["O", 0.2856, 0.7778, 0.6863], ["O", 0.7678, 0.9732, 0.6552], ["O", 0.1617, 0.3336, 0.7943], ["Lu", 0.3401, 0.373, 0.786], ["O", 0.8164, 0.6746, 0.684], ["O", 0.5378, 0.7106, 0.8456], ["O", 0.0404, 0.7294, 0.8541], ["O", 0.2359, 0.8083, 0.9022], ["O", 0.3563, 0.3747, 0.4815], ["Lu", 0.0112, 0.3839, 0.7534], ["O", 0.51, 0.5088, 0.5173], ["O", 0.7846, 0.1822, 0.7097], ["Lu", 0.634, 0.1038, 0.9036], ["O", 0.467, 0.4828, 0.605], ["O", 0.4472, 0.9507, 0.4968], ["O", 0.7521, 0.2452, 0.8904], ["Lu", 0.1635, 0.6413, 0.5514], ["O", 0.5154, 0.2171, 0.8654], ["O", 0.7756, 0.7482, 0.5837], ["O", 0.2798, 0.8118, 0.8137], ["O", 0.1964, 0.4762, 0.5783], ["O", 0.5629, 0.1337, 0.7407], ["Lu", 0.0855, 0.1402, 0.9103], ["Lu", 0.6419, 0.637, 0.9031], ["Lu", 0.6528, 0.8766, 0.6119], ["O", 0.2074, 0.0722, 0.8623], ["Lu", 0.9386, 0.7845, 0.7202], ["Lu", 0.4089, 0.6804, 0.6331], ["O", 0.0186, 0.7273, 0.5765]]}, "definitions": "The barrier for holes is the channel's valence edge less the insulator's, and that for electrons is the insulator's conduction edge less the channel's. By our own rule, the glass's valence edge passes over one filled level for every 20 anions, which in oxides usually puts it 0.2 to 0.7 eV under the highest, and with nitrogen can put it further. Its conduction edge passes over up to as many empty levels that are spread over fewer than ten atoms.", "run_times": ["r²SCAN and HSE06 on the channel's crystal in our DFT code (8 atoms): 44 s on 16 vCPUs (Intel Xeon).", "melt, quench and vibrations of the glass with PET-MAD, 6 runs (100 atoms): 776 to 1,995 s each on 4 vCPUs (AMD EPYC, Intel Xeon).", "r²SCAN relaxation of the glass in our DFT code, 6 runs (100 atoms): 135 to 831 s each on 16 vCPUs (AMD EPYC).", "levels of the glass in our DFT code, once with HSE06 and twice with dielectric-dependent PBE0, 6 runs (100 atoms): 531 to 915 s each on 16 vCPUs (AMD EPYC, Intel Xeon).", "melt and quench of the insulator on the channel with PET-MAD, 10 runs (224 atoms): 529 to 1,163 s each on 16 vCPUs (AMD EPYC, Intel Xeon).", "r²SCAN relaxation of the stack in our DFT code, 10 runs (224 atoms): 312 to 574 s each on 16 vCPUs (AMD EPYC, Intel Xeon)."]}